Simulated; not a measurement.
{"formula": "Rb3Mg2H7", "space_group": "I4/mmm", "property": "refractive index and optical absorption", "method": {"name": "r²SCAN by independent particles, moved to HSE06's gap, without excitons, local fields, phonons or spin–orbit coupling", "program": "dft", "known_error": "In our tests on 54 crystals with direct gaps over 1.2 eV, it missed the refractive index measured below the gap by 3% on average, while Abbe numbers were about a quarter too high, and absorption near the edge was often only half the measured."}, "notes": ["Coordinates of k are in the reciprocal axes of the conventional cell.", "The remaining notes are on the crystal's structure and ground state.", "The gap in r²SCAN is typically 20 to 30% too narrow, by our tests."], "values": {"refractive_index_at_long_wavelengths": 1.76, "electronic_permittivity": 3.1, "refractive_index_at_589_nm": 1.81, "refractive_index_at_589_nm_by_polarisation": {"across c": 1.81, "along c": 1.8}, "birefringence_at_long_wavelengths": 0.004, "birefringence_at_589_nm": 0.004, "abbe_number": 23, "onset_of_direct_absorption_at_1_per_μm_eV": 4.71, "onset_above_band_gap_eV": 0.46, "onset_of_direct_absorption_at_10_per_μm_eV": 5.06, "direct_absorption_at_589_nm_per_μm": 0, "efficiency_of_an_ideal_solar_cell_0.5_μm_thick_by_direct_absorption_percent": 0.0}, "structure": {"cell": {"a": 4.126, "c": 22.327}, "sites": [["Rb", "2a", 0, 0, 0], ["Rb", "4e", 0, 0, 0.183], ["Mg", "4e", 0, 0, 0.4082], ["H", "2b", 0, 0, 0.5], ["H", "4e", 0, 0, 0.3195], ["H", "8g", 0, 0.5, 0.0917]], "relaxed_in": "r²SCAN", "starting_structure": "a calculated one, made by putting other elements into a structure from the Materials Project or the Crystallography Open Database and relaxing it with the learned potential PET-OMat"}, "ground_state": {"method": "r²SCAN", "program": "dft", "energy_above_hull_meV_per_atom": 4, "magnetic_order": "none"}, "notes_on_the_results": {"notes": ["Every transition is moved up by 0.50 eV, which makes the least direct gap 4.69 eV, as in HSE06. The band gap in HSE06 is 4.25 eV, and without phonons nothing is absorbed between the two.", "The transition across r²SCAN's least direct gap, at the zone-boundary point k = (0.5, 0, 0.5), is weak: its Kane energy 2|p|²/m is 0.77 eV, as a mean over polarisations (0.29 across c and 1.7 along c). The first transition at that point whose mean Kane energy is 1 eV or more lies 0.82 eV higher.", "The polarisations' onsets lie close together: their spread, from where one reaches 1 per μm to where all do, is 0.06 eV.", "Up to 12 eV, the mean ε₂, smoothed by 0.1 eV, has a peak of 5.8 at 6.7 eV.", "The onsets share the error of HSE06's gap. In our tests on crystals other than halides to which it gave 4 to 6 eV, HSE06 missed 14 measured band gaps by 0.4 eV on average, nearly always too narrow, and 28 edges of absorption by as much, either way."]}, "run_times": {"this_property": ["HSE06 single point with band energies (12 atoms, 25 k-points, bands at 6 k-points): 6 s on 16 vCPUs (AMD EPYC).", "r²SCAN single point with independent-particle optics (12 atoms, 100 k-points, 50-point k-mesh for the optics, 67 bands, k·p interpolation between the k-points): 39 s on 4 vCPUs (Intel Xeon).", "r²SCAN single point with independent-particle optics (12 atoms, 100 k-points, 1 k-point for the optics, 23 empty bands): 7 s on 4 vCPUs (Intel Xeon).", "Together these used 4.7 vCPU-minutes."]}}